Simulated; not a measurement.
{"step": "Al(CH3CH(CH2)CH3)I* → AlI* + CH3CH(CH2)CH3*", "abbreviations": {"CH3CH(CH2)CH3": "isobutyl, C4H9"}, "face": "γ-TiAl(110)", "about": "Part of a network of reactions for the thermal atomic layer deposition of TiAl on itself. The slab was cut from the crystal at rev-vdW-DF2's lattice (a = 2.808, c = 4.064 Å), and is 8.4 Å thick, with its lowest 57% of atoms held and Al outermost. Its indices are those of the usual four-atom cell, whose a is √2 times that one. In rev-vdW-DF2 it had the lowest surface energy, by only 1 to 3%, of 8 endings of 5 low-index faces that aren't polar, each in its smallest cell, at chemical potentials midway between those of the film's equilibria with its two neighbouring solids. In rev-vdW-DF2's tests of this slab with Cl, CO and an adatom, a finer k-mesh than the energies' moved an energy of adsorption by up to 0.02 eV (1.3%), a wider cell (where the site was the same) by 0.02 eV (1.4%), and more held layers by 0.09 eV (6.0%), where the percentages are of those energies' mean size. The film is taken to be this form of the crystal, though it may grow in another, or be amorphous. The clean slab has no moment in rev-vdW-DF2, but r²SCAN+rVV10 has a magnetic state that is 5 meV an atom lower, which isn't used.", "method": "Plane-wave PAW DFT in our DFT code. rev-vdW-DF2 made the structures and vibrations, from starts that learned potentials proposed, and r²SCAN+rVV10, optB88-vdW and RPBE are single points on those structures. optB88-vdW is close kin to rev-vdW-DF2, so their agreement shows little, and RPBE has no dispersion, so it binds large fragments too weakly. A star marks what is adsorbed. Each fragment is alone in its cell on a clean face, where a film that grows is crowded and rough. Energies are electronic, with no zero-point energy unless they say so. The slab is Al48Ti36, with its lowest 48 atoms held, in a cell of 1.37 nm² by 27.5 Å, with a dipole correction. Its k-mesh is 2×2 shifted for structures and 3×3 for energies, which are extrapolated from a Gaussian smearing of 0.2 eV. Each energy had a search for lower electronic states. rev-vdW-DF2's also tested for a magnet, and the other methods have spin only where it found one. Wavenumbers are with the slab held still, so by the reduced mass the stretch of a bond to one of its atoms is too low, by up to about half where that atom is much the lighter. Reactants and products are each at their lowest found, and apart, from runs that aren't among those timed here. Atoms count as bonded within 1.22 times the sum of their covalent radii plus 0.1 Å, and hollows of different stacking aren't told apart.", "search": "The learned potential PET-MAD began 18 scans and 40 guesses with the bonds half made, and refined the lowest, which it also tried at 24 other places. Another learned potential climbed from 32 copies of the lowest tops. DFT tried 3 of the lowest paths, and a lower one may exist. Moves between sites and conformers are taken to be faster than the step. One calculator jumped between all these structures, which is the likely cause of any warning on its trajectory's energy.", "known_errors": ["Against 15 barriers of small molecules on Ru, Rh, Ir and NiAl, derived from measurements (three are those of functionals that match molecular beams, one of them RPBE), the mean absolute error was 0.41 eV (46% of the mean size) in rev-vdW-DF2, 0.50 (55%) in r²SCAN+rVV10, 0.35 (39%) in optB88-vdW and 0.16 (18%) in RPBE. On average rev-vdW-DF2 put the 7 from the gas 0.56 eV (77%) too low, the 5 splittings on the surface 0.29 eV (31%) too low and the 3 recombinations 0.28 eV (22%) too high. In rev-vdW-DF2, 29 differences between them of over 0.2 eV (0.87 on average) were 58% off, and 86% had the right sign. So rev-vdW-DF2 missed our pass mark (0.2 eV and 25%, with differences under 50% off and 85% right in sign). RPBE met it. Trends between faces are barely tested. No measured case had a halogen, a precursor or a large ligand, or was on Mo or a silicide.", "In all 26 whole reactions that were checked against tabulated enthalpies (of metal halides, carbonyls and RuO₄), all four methods put the way from the gaseous precursor to the film too far uphill, by a mean 1.6 to 1.9 eV a molecule (47% to 57% of the mean size). Their spread doesn't show this error, and how it's shared among the steps is unknown.", "A random 162 steps were searched again on PET-MAD alone, about three times as hard and from another seed. In rev-vdW-DF2 its top was over 0.1 eV lower (about 14% of a typical barrier) in 24, and that much higher in 11. Only 10 of the lower ones were converged saddles that lead to the products, and those were at most 0.5 eV lower.", "As a test of the program alone, VASP made r²SCAN+rVV10 single points on the same structures for 1099 steps of smaller fragments without spin. Its barriers differed from our DFT code's by a mean 0.004 eV (0.6% of their mean size), and by at most 0.03."], "outcome": "The top is a saddle that was converged on DFT's forces, with a negative curvature along its mode. DFT relaxations from its two sides gave the structures before and after it. Those could stop at 0.05 eV/Å, so either may be a shelf and no true minimum.", "top_above_the_reactants_eV": {"rev-vdW-DF2": 0.45, "r²SCAN+rVV10": 0.46, "optB88-vdW": 0.45, "RPBE": 0.43, "range": "0.03 eV, 7% of their mean size (0.01 eV without RPBE)"}, "reaction_energy_eV": {"rev-vdW-DF2": 0.36, "r²SCAN+rVV10": 0.39, "optB88-vdW": 0.35, "RPBE": 0.19, "range": "0.20 eV, 62% of their mean size (0.04 eV without RPBE)", "signs": "agree"}, "rates": {"about": "By transition-state theory, at kT/h over the highest in free energy of the top and the two sides, with no tunnelling, diffusion or count of equivalent paths. Where two fragments meet, a constant is per site, and is to be multiplied by both coverages. The adsorbate's atoms vibrate harmonically on a rigid slab, with imaginary modes and those under 50 cm⁻¹ raised to that, which understates the entropy of what is loosely bound.", "°C": [200, 300, 400], "forward": {"rev-vdW-DF2_zero_point_change_to_the_top_eV": -0.02, "rev-vdW-DF2_prefactor_over_the_top_at_300_°C_per_s": "2.3e+12", "log10_rate_constant_per_s": {"rev-vdW-DF2": [7.8, 8.6, 9.2], "r²SCAN+rVV10": [7.7, 8.5, 9.1], "optB88-vdW": [7.8, 8.6, 9.2], "RPBE": [8.0, 8.8, 9.3], "range": [0.3, 0.3, 0.2], "range_without_RPBE": [0.1, 0.1, 0.1]}}, "backward": {"rev-vdW-DF2_zero_point_change_to_the_top_eV": -0.01, "rev-vdW-DF2_prefactor_over_the_top_at_300_°C_per_s": "1.5e+12", "log10_rate_constant_per_s": {"rev-vdW-DF2": [11.3, 11.5, 11.6], "r²SCAN+rVV10": [11.5, 11.6, 11.7], "optB88-vdW": [11.1, 11.3, 11.4], "RPBE": [9.6, 10.1, 10.4], "range": [1.9, 1.5, 1.3], "range_without_RPBE": [0.4, 0.3, 0.3]}}}, "in_rev-vdW-DF2": {"apart": {"Al(CH3CH(CH2)CH3)I*": "Al to 4 Al and 1 Ti; I to 1 Al", "AlI*": "Al to 4 Al and 1 Ti", "CH3CH(CH2)CH3*": "C to 1 Al"}, "along_the_path": {"before": {"eV_against_the_top_on_the_structures_mesh": -0.43, "parting_Al1–C2_Å": 2.0, "bonded": "Al to 4 Al and 1 Ti; I to 1 Al"}, "top": {"eV_against_the_top_on_the_structures_mesh": 0.0, "parting_Al1–C2_Å": 2.61, "bonded": "Al to 4 Al and 1 Ti; C to 1 Al"}, "after": {"eV_against_the_top_on_the_structures_mesh": -0.1, "parting_Al1–C2_Å": 3.54, "bonded": "Al to 4 Al and 1 Ti; C to 1 Al"}}, "at_the_top": {"bonds_to_the_slab_Å": {"Al1–Ti(s)": [2.55], "Al1–Al(s)": [2.65, 2.84, 2.85, 2.98], "C2–Al(s)": [2.1]}, "own_bonds_Å": {"C2–C5": 1.54, "C5–C7": 1.53, "C5–C11": 1.53, "Al1–I15": 2.57}, "bader_charge_e": -0.99, "bader_charges_e": {"Al1": 0.49, "C2": -0.73, "C5": 0.08, "C7": 0.01, "C11": 0.03, "I15": -0.7}, "work_function_eV": {"clean": 4.29, "with_it": 4.36}, "d_band_centre_of_the_bonded_atoms_when_clean_eV": 1.13, "largest_move_of_a_slab_atom_Å": 0.36, "wavenumbers_cm-1": "41i 17 40 47 55 76 90 135 148 189 227 239 294 359 372 389 505 551 793 889 920 938 979 1039 1141 1147 1181 1294 1302 1343 1358 1369 1418 1433 1445 1448 2841 2860 2889 2893 2927 2963 2990 2998 2999", "structure_Å": "Al1 0.00 0.00 1.23; C2 -1.95 1.32 2.36; H3 -1.07 1.07 3.00; H4 -1.97 2.42 2.42; C5 -3.20 0.73 3.07; H6 -4.06 0.82 2.38; C7 -3.02 -0.75 3.40; H8 -2.82 -1.35 2.50; H9 -2.19 -0.90 4.10; H10 -3.94 -1.16 3.86; C11 -3.53 1.53 4.33; H12 -4.43 1.13 4.82; H13 -2.70 1.48 5.05; H14 -3.71 2.59 4.09; I15 1.20 -0.78 3.36; Ti(s) 0.11 -0.18 -1.32; Al(s) -1.98 -1.59 -0.04; Al(s) 2.23 -1.56 0.00; Al(s) -2.13 1.24 0.27; Al(s) 2.25 1.22 -0.01"}}, "run_times": ["a search for a fragment's poses with the learned potential PET-MAD (99 atoms): 1,223 s on 16 vCPUs (Intel Xeon).", "a search for a step's saddles with the learned potential PET-MAD (99 atoms): 1,858 s on 16 vCPUs (AMD EPYC).", "rev-vdW-DF2 search for a saddle and its ends in our DFT code, with the learned potential PET-MAD choosing the steps (99 atoms): 1,772 s on 16 vCPUs (Intel Xeon).", "rev-vdW-DF2 relaxation of a slab in our DFT code (84 atoms): 24 s on 16 vCPUs (AMD EPYC).", "rev-vdW-DF2 single point on a slab in our DFT code, with a search for lower electronic states, 3 runs (84 to 99 atoms): 22 to 355 s each on 16 vCPUs (AMD EPYC).", "r²SCAN+rVV10 single point on a slab in our DFT code, with a search for lower electronic states, 2 runs (84 to 99 atoms): 122 to 271 s each on 16 vCPUs (AMD EPYC, Intel Xeon).", "optB88-vdW single point on a slab in our DFT code, with a search for lower electronic states, 2 runs (84 to 99 atoms): 37 to 187 s each on 16 vCPUs (AMD EPYC, Intel Xeon).", "RPBE single point on a slab in our DFT code, with a search for lower electronic states, 2 runs (84 to 99 atoms): 27 to 70 s each on 16 vCPUs (AMD EPYC).", "searches for saddles and their ends with a learned potential, and not DFT (99 atoms): 21 s on one shared H100.", "rev-vdW-DF2 force constants of an adsorbate by finite differences in our DFT code, 3 runs (99 atoms): 574 to 757 s each on 16 vCPUs (AMD EPYC, Intel Xeon)."]}